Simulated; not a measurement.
{"compound": "In2(C4H7O3)2(Me)4", "formula": "C12H26In2O6", "g_per_mol": 496.0, "ligands_with_charges_guessed_from_their_bond_lengths": {"C4H7O3": "COC(=O)C(C)[O-], bound by 2 O to 2 metal atoms", "Me": "[CH3-], bound by 1 C"}, "crystal": "The start is a measured structure (at 100 K, Horeglad et al., 2016, doi:10.1039/C5PY02005K; COD 1542283). As it's used here, it's in P1 and is made of molecules, with 1 C12H26In2O6 in a primitive cell.", "method": "Plane-wave PAW DFT in VASP 6.6.1, at 520 eV, without spin–orbit coupling. rev-vdW-DF2 relaxed the crystal, with its cell and in its starting symmetry unless a mode at Γ proved clearly unstable, and the free molecule. r²SCAN-D4, r²SCAN+rVV10 and, in all but the dearest crystals, PBE0-D4 are single points on those structures. The compound is taken to stay this crystal and to evaporate whole: melting, other crystal forms, the loss of a ligand and decomposition weren't calculated, so a value doesn't show that it can be sublimed. Each molecule is in a cube that keeps it over 9 Å from its images, with a dipole correction. The crystal's k-mesh is 3×2×2 for its energies, in a primitive cell of 7.0×8.3×8.3 Å. PBE0's exact exchange is cut off at 7 Å in both phases. No other size of molecule was tried in the vapour. Every method shares rev-vdW-DF2's harmonic vibrations. The crystal has no thermal expansion or disorder, which overstates the entropy of sublimation and the pressure. The gas is ideal, with one conformer and any mirror image. Above its melting point the real pressure is the liquid's, which is lower. The vibrations come from finite differences, of 0.007 Å in the gas and 0.007 Å in the crystal, in a cell of 138 atoms at one k-point, with Phonopy and no dipole–dipole correction. Imaginary modes count as real, and none as under 8 cm⁻¹. By our own approximation, each group that can turn has a weak further spring, so that its entropy tends to a free rotor's and doesn't grow without limit.", "known_errors": ["In a check against measurements, rev-vdW-DF2 met our marks for enthalpies and temperatures, but missed our mark for changes between like compounds. They're mostly halides, carbonyls, cyclopentadienyls and β-diketonates, with no amide or alkoxide. Some vibrations, single points and gases' shapes were redone after its first scores.", "On 69 measured crystals the enthalpy's mean error was 13% in rev-vdW-DF2, 13% in r²SCAN-D4, 19% in r²SCAN+rVV10 and 11% in PBE0-D4, with biases of +8%, +3%, +17% and +3%. Part of that is the measurements', as two of one compound differ by 13% on average, in the 39 that have several. In rev-vdW-DF2 the change between 92 like pairs was off by 14 kJ/mol (81% of its mean size), with the right sign in 40 of the 53 changes of 10 kJ/mol or more.", "On 29, the kelvins at which a measured pressure is reached were off by 8%, 12%, 8% and 12%, in that order of methods, and the pressures by a mean 1.0, 1.6, 1.0 and 1.7 powers of ten. For the 16 metal-organics, hypothetical packings included, log10 of the calculated pressure over the measured one averaged +1.2, +1.9, +0.1 and +2.4, and 9 M(acac)3's entropies of sublimation were 12 to 20% too high, which r²SCAN+rVV10's high enthalpies offset.", "Hypothetical packings were off by 24% in 25 enthalpies and 15% in 6 temperatures, in rev-vdW-DF2. The worst temperature, ZrBr4's, was off by -44%.", "A second DFT program, our DFT code, repeated 44 early crystals' static energies on the same structures. It differed by a mean 1.5% in r²SCAN+rVV10, but was always lower in rev-vdW-DF2: by 4 to 7% for compounds with carbon, and by up to 18% for halides.", "In small crystals, 680 eV (six tested) or finer grids (five) moved the static energies by 0.6% at most. Another 3 Å on the least vacuum and the mesh's least repeat (eleven) moved them by up to 0.3%, or 2% in SbI3. A larger cell for the vibrations moved six crystals' entropies by up to 1.6%, and their lowest optical modes by up to 7%, but in 39 whose first cell had forces of over 0.04 eV/Å it moved the entropy by up to 6%, and in 17 of those a low mode by 10 to 58%. ", "For a random 30 early molecules of over 35 atoms, a longer search of the gas's shapes, from another seed, gained at most 0.6 kJ/mol (0.3% of the static energy). "], "spin": {"net_unpaired_electrons": "0", "about": "No other spin of the crystal's own molecule was calculated. The monomer's spin was chosen separately."}, "sublimation": [{"change": "In2(C4H7O3)2(Me)4, crystal → In2(C4H7O3)2(Me)4, gas", "static_energy_kJ_per_mol": {"rev-vdW-DF2": 121.9, "r²SCAN-D4": 115.0, "r²SCAN+rVV10": 132.2, "PBE0-D4": 108.4, "range": "23.8 kJ/mol, 20% of their mean size"}, "enthalpy_at_298_K_kJ_per_mol": {"rev-vdW-DF2": 117.3, "r²SCAN-D4": 110.4, "r²SCAN+rVV10": 127.6, "PBE0-D4": 103.8, "range": "23.8 kJ/mol, 21% of their mean size"}, "entropy_at_298_K_and_1_bar_J_per_mol_K": 288, "zero_point_change_kJ_per_mol": -5.0}, {"change": "1/2 In2(C4H7O3)2(Me)4, crystal → InC6H13O3 (the monomer), gas", "static_energy_kJ_per_mol": {"rev-vdW-DF2": 130.9, "r²SCAN-D4": 133.9, "r²SCAN+rVV10": 144.5, "PBE0-D4": 128.4, "range": "16.1 kJ/mol, 12% of their mean size"}, "enthalpy_at_298_K_kJ_per_mol": {"rev-vdW-DF2": 125.1, "r²SCAN-D4": 128.1, "r²SCAN+rVV10": 138.7, "PBE0-D4": 122.6, "range": "16.1 kJ/mol, 13% of their mean size"}, "entropy_at_298_K_and_1_bar_J_per_mol_K": 223, "zero_point_change_kJ_per_mol": -4.1}], "vapour_pressure_over_the_crystal": {"°C": [25, 75, 125], "log10_Pa": {"r²SCAN-D4": [0.7, 3.5, 5.5], "r²SCAN+rVV10": [-2.3, 0.9, 3.3], "PBE0-D4": [1.9, 4.5, 6.4]}, "K_at_which_it_is_133_Pa_(1_Torr)": {"rev-vdW-DF2": 342, "r²SCAN-D4": 321, "r²SCAN+rVV10": 372, "PBE0-D4": 302, "range": "70 K, 21% of their mean size"}, "share_of_the_molecules_there": {"In2(C4H7O3)2(Me)4": {"rev-vdW-DF2": 1.0, "r²SCAN-D4": 1.0, "r²SCAN+rVV10": 1.0, "PBE0-D4": 1.0}, "InC6H13O3 (the monomer)": {"rev-vdW-DF2": 2.5e-05, "r²SCAN-D4": 5e-07, "r²SCAN+rVV10": 1e-05, "PBE0-D4": 2.1e-07}}}, "parts_of_the_first_static_energy_kJ_per_mol": {"parting_the_rigid_molecules_in_rev-vdW-DF2": 128.9, "their_relaxing_in_the_gas_in_rev-vdW-DF2": -7.0, "the_D4_term_of_r²SCAN-D4": 70.6, "the_D4_term_of_PBE0-D4": 120.1}, "in_rev-vdW-DF2": {"mean_bonds_Å": {"measured": {"In–O": 2.291, "In–C": 2.147}, "relaxed_crystal": {"In–O": 2.329, "In–C": 2.167}, "gas": {"In–O": 2.343, "In–C": 2.163}}, "crystal": {"density_g_per_cm3": 1.779, "short_contacts_between_molecules_Å": {"C···H": 2.78, "O···H": 2.59, "H···H": 2.32, "In···C": 3.89}, "lowest_optical_modes_at_Γ_cm-1": "40 46 55 60 64 68 78 80 82 84 90 98", "space_group": "P1", "hall_symbol": "P 1", "cell_Å_and_degrees": [6.959, 8.28, 8.328, 76.129, 83.666, 87.452], "fractional_sites": "In 0.6748 0.3323 0.3113; In 0.3880 0.5593 0.5677; O 0.8978 0.0046 0.7673; O 0.1901 0.8921 0.1010; O 0.8718 0.1232 0.4966; O 0.1927 0.7737 0.3748; O 0.5999 0.3430 0.5722; O 0.4405 0.5323 0.3106; C 0.8210 0.1148 0.6449; C 0.2579 0.7830 0.2292; C 0.0442 0.8916 0.7144; C 0.0357 0.0036 0.1447; C 0.5020 0.1222 0.8160; C 0.4174 0.6304 0.0145; C 0.6656 0.2275 0.7075; C 0.4281 0.6747 0.1811; C 0.4946 0.1451 0.2650; C 0.9192 0.4903 0.2043; C 0.5977 0.7400 0.5822; C 0.1244 0.4327 0.6838; H 0.1670 0.9630 0.6412; H 0.9827 0.8208 0.6373; H 0.0877 0.8112 0.8300; H 0.9079 0.9306 0.2046; H 0.0048 0.0868 0.0264; H 0.0834 0.0716 0.2309; H 0.3938 0.2042 0.8645; H 0.5566 0.0322 0.9218; H 0.4302 0.0546 0.7412; H 0.2897 0.5545 0.0208; H 0.5482 0.5580 0.9861; H 0.4113 0.7426 0.9130; H 0.7389 0.2909 0.7873; H 0.5566 0.7560 0.1673; H 0.5761 0.0305 0.2549; H 0.4252 0.1951 0.1505; H 0.3814 0.1156 0.3704; H 0.8987 0.6050 0.2496; H 0.9299 0.5230 0.0674; H 0.0543 0.4280 0.2457; H 0.7040 0.7529 0.4718; H 0.6737 0.6947 0.6939; H 0.5314 0.8626 0.5839; H 0.9998 0.5031 0.6296; H 0.1064 0.4169 0.8196; H 0.1325 0.3095 0.6550"}, "gas": {"In2(C4H7O3)2(Me)4": {"search": "The learned potential OrbMol-v2 relaxed 24 shaken starts, with any groups turned, and no other isomer tried. DFT relaxed the shape that it has in the crystal's start, and the potential's lowest. They ended within 0.3 kJ/mol.", "ligand_atoms_at_bonding_distance": "In has 2 C and 3 O (×2)", "dipole_D": 1.06, "symmetry_within_0.3_Å": {"symmetry_number": 2, "is_chiral": true}, "lowest_modes_cm-1": "5i 12 19 28 34 56 58 64 64 66 75 87", "structure_Å": "In 1.743 0.049 -0.425; In -1.759 -0.142 0.326; O 2.364 -2.757 3.076; O -2.213 3.621 -2.153; O 2.874 -1.462 1.295; O -2.806 1.851 -0.881; O 0.250 -1.144 0.674; O -0.311 0.792 -1.049; C 2.037 -2.039 1.988; C -1.967 2.442 -1.558; C 3.779 -2.818 3.387; C -3.546 4.160 -1.955; C 0.071 -3.460 1.377; C -0.389 1.637 -3.323; C 0.538 -2.030 1.709; C -0.556 1.926 -1.820; C 2.315 -1.141 -2.135; C 2.312 1.764 0.769; C -1.832 0.990 2.171; C -2.800 -1.640 -0.832; H 4.171 -1.807 3.559; H 4.328 -3.285 2.559; H 3.848 -3.425 4.295; H -4.296 3.469 -2.362; H -3.554 5.112 -2.495; H -3.734 4.313 -0.884; H 0.281 -4.156 2.202; H 0.575 -3.811 0.464; H -1.011 -3.444 1.187; H -1.092 0.846 -3.628; H 0.633 1.274 -3.503; H -0.563 2.536 -3.931; H 0.055 -1.715 2.662; H 0.128 2.762 -1.545; H 3.113 -1.842 -1.856; H 2.667 -0.518 -2.969; H 1.430 -1.706 -2.458; H 1.676 1.776 1.666; H 2.161 2.703 0.217; H 3.364 1.698 1.076; H -1.058 1.770 2.118; H -1.629 0.350 3.041; H -2.813 1.467 2.302; H -3.640 -1.182 -1.371; H -3.184 -2.453 -0.201; H -2.085 -2.056 -1.556"}, "InC6H13O3 (the monomer)": {"search": "The learned potential OrbMol-v2 relaxed 32 shaken starts, with its groups turned and its ligands swung about the metal. DFT relaxed the shape that it has in the crystal's start, and the potential's lowest. They ended within 0.3 kJ/mol.", "net_unpaired_electrons": 0, "ligand_atoms_at_bonding_distance": "In has 2 C and 2 O", "dipole_D": 3.46, "symmetry_within_0.3_Å": {"symmetry_number": 1, "is_chiral": true}, "lowest_modes_cm-1": "22 41 44 56 95 100 108 122 127 138 161 223", "structure_Å": "In -0.882 -0.679 0.388; O 2.171 2.220 -0.616; O 0.205 1.421 0.136; O 1.114 -1.162 -0.076; C 1.332 1.218 -0.344; C 1.684 3.562 -0.344; C 1.870 -0.300 -2.235; C 1.858 -0.173 -0.693; C -2.095 -0.651 -1.409; C -1.113 -0.937 2.519; H 1.445 3.664 0.723; H 0.787 3.764 -0.942; H 2.504 4.228 -0.628; H 2.244 -1.302 -2.486; H 2.515 0.457 -2.706; H 0.847 -0.204 -2.631; H 2.914 -0.197 -0.343; H -1.899 0.286 -1.949; H -3.167 -0.719 -1.186; H -1.804 -1.496 -2.047; H -0.398 -1.701 2.851; H -2.131 -1.238 2.796; H -0.870 0.013 3.014"}}}, "doubts": ["Some of these results are doubtful; see the notes after them."], "notes_on_the_results": {"doubts": ["Free In2(C4H7O3)2(Me)4 has 2 modes under 15 cm⁻¹ in size. Unless it's only a group's turning, such a mode swings too far in the harmonic model, and each may overstate the pressure two to four times."]}, "run_times": ["r²SCAN single point on a molecule, to choose its spin, in VASP, 2 runs (23 to 46 atoms): 38 to 79 s each on 16 vCPUs (AMD EPYC, Intel Xeon).", "rev-vdW-DF2 relaxation of a crystal and its cell in VASP (46 atoms): 397 s on 16 vCPUs (Intel Xeon).", "rev-vdW-DF2 force constants of a crystal by finite differences in VASP, 3 runs (138 atoms): 2,726 to 4,722 s each on 16 vCPUs (AMD EPYC, Intel Xeon).", "phonons and free energies from the force constants, in Phonopy (46 atoms): 4 s on 4 vCPUs (AMD EPYC).", "single points on a crystal, up to r²SCAN+rVV10, in VASP (46 atoms): 214 s on 16 vCPUs (Intel Xeon).", "single points on a crystal, up to PBE0, in VASP (46 atoms): 1,802 s on 16 vCPUs (AMD EPYC).", "rev-vdW-DF2 single point on a molecule in its crystal's shape, in VASP (46 atoms): 191 s on 16 vCPUs (AMD EPYC).", "a search of a molecule's shapes, with the learned potential OrbMol-v2, 4 runs (23 to 46 atoms): 51 to 120 s each on 8 vCPUs (AMD EPYC, Intel Xeon).", "rev-vdW-DF2 relaxation of a molecule in VASP, 4 runs (23 to 46 atoms): 442 to 1,275 s each on 16 vCPUs (AMD EPYC, Intel Xeon).", "rev-vdW-DF2 force constants of a molecule by finite differences in VASP, 7 runs (23 to 46 atoms): 1,352 to 3,379 s each on 16 vCPUs (AMD EPYC, Intel Xeon).", "single points on a molecule, up to r²SCAN+rVV10, in VASP, 2 runs (23 to 46 atoms): 200 to 446 s each on 16 vCPUs (AMD EPYC).", "single points on a molecule, up to PBE0, in VASP, 2 runs (23 to 46 atoms): 134 to 326 s each on 16 vCPUs (AMD EPYC, Intel Xeon)."]}